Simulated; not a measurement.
{"title": "Selective deposition: the packing of a layer of SiMe₃Cl [chlorotrimethylsilane] on methylated amorphous SiO₂ (a model of SiOCH), with 2.8 Si–CH₃ and 1.4 OH per nm²", "series": [{"series": "Selective deposition: a layer of SiMe₃Cl [chlorotrimethylsilane] on each surface", "what_changes": "the surface"}, {"series": "Selective deposition: a layer of each inhibitor on methylated amorphous SiO₂ (a model of SiOCH), with 2.8 Si–CH₃ and 1.4 OH per nm²", "what_changes": "the inhibitor"}], "layer": "a layer of SiC₃H₉ from SiMe₃Cl, held by Si–O bonds, in place of some of the face's H", "equation": "SiMe₃Cl + H* → SiC₃H₉* + HCl", "notation": "A star marks what is bound to the surface.", "method": {"slab": "The slab was cut from a glass that the learned potential PET-MAD-S 1.6 quenched from the melt, and that r²SCAN+rVV10 relaxed to zero stress. Its lower part is held, and the cut bonds there are capped with H or OH. That potential chose which silanols to condense, and CH₃ then took the place of four of the six OH that were left. One OH lies in the open, and the other is sheltered, on a Si that also bears a CH₃. r²SCAN+rVV10 relaxed that, and found none of a learned potential's annealed forms lower. For this record DFT relaxed all but the 34 held atoms of the slab's 109 (Si₂₉C₄H₂₀O₅₆), in a periodic cell of 12.05 by 12.04 Å at 91° (1.45 nm²) that is 27.5 Å high.", "dft": "Plane-wave PAW DFT, with a cutoff of 540 eV (around which the plane waves fade out), the Γ point alone, Gaussian smearing of 0.01 eV and a dipole correction. Each gas is one molecule in a box, at the same cutoff. Structures were converged on r²SCAN+rVV10's own forces, nearly always to 0.04 eV/Å, and to 0.1 unless a doubt says otherwise, by our optimiser, in which a learned potential only chooses the next point. Each energy is then a single point with a search for lower electronic states, magnetic ones included. The values in HSE06-D3(BJ), optB88-vdW, rev-vdW-DF2 and ωB97M-V are such single points on r²SCAN+rVV10's structures, and not those methods' own minima or saddles.", "form": "Its form is the product of a first reaction on the clean face: exchange of its Cl with the face's O–H.", "search": "Molecules were added one at a time, from 187 starts in all, which the potential PET-MAD (PET-MAD-S 1.6, learned from r²SCAN without spin), with D3(BJ) added, relaxed and ranked. In that search each took the lowest site that was left, and the earlier ones kept theirs, though DFT may have preferred other sites at each coverage. The best were also annealed from 450 K with a second learned potential. At each listed coverage DFT took a few steps from the best few of each search, and relaxed the lowest. A lower packing may exist.", "lower_forms": "In r²SCAN+rVV10, a start from the face's shape under a tert-butyl inhibitor found the cell with 2 molecules 0.43 eV lower. DFT relaxed each such form, in which molecules or protons have moved, and perhaps some of the face's own atoms and bonds. The energies below are the lowest forms', but the structures, their other properties and the run times are the first search's."}, "known_errors": ["This method's transition states missed our check against measurements: r²SCAN+rVV10 put 18 of 19, mostly of small molecules on silicon and metals, lower against the gas than experiments do, and was off by 0.38 eV on average (76% of their mean size, or 3.7 decades in a rate at 250 °C), and rev-vdW-DF2 by 0.30 eV (59%). A second check judged r²SCAN+rVV10's mean errors by pass marks that we fixed beforehand. Its measurements are mostly of small molecules, and its desorptions mostly of weakly bound ones, near 200 K. The 55 free-energy barriers to desorption from metals were 22% off, mostly too high, which passes, but is no better than guessing one value for all (rev-vdW-DF2 was 30% off, mostly too low, and misses). Without Au and Ag r²SCAN+rVV10's error is 32%, which would miss. The 31 on bare oxides and graphite were 18% off, which passes (rev-vdW-DF2 was 29% off, and misses). The 20 prefactors of desorption were 1.5 decades off, mostly too high, which only just passes, but is no better than guessing one value for all. The 16 free-energy barriers to a first reaction on metals were 26% off, mostly too low, which misses (rev-vdW-DF2 was 26% off, mostly too low, and misses). The 14 free-energy barriers to a layer's decomposition on metals were 51% off, mostly too high, which misses, and is no better than guessing one value for all (rev-vdW-DF2 was 50% off, and misses). The worst was four times too high, in a perfect layer that left its fragments no free site, and 3 more layers gave no value. The 10 chances that a precursor reacts at a collision were 4.2 decades off, too high in 8, which misses, and is no better than guessing one value for all (rev-vdW-DF2 was 4.0 decades off, too high in 8, and misses). About half of those references are our estimates from the dose that saturates a face, whereas the calculation is for its best site. The 12 chances that H₂ or CH₄ reacts at a collision with a metal were 1.6 decades off, too high in 12, which passes (rev-vdW-DF2 was 1.0 decades off, too high in 10, and passes). The 43 full layers' densities were 27% off, which misses. On metals the outcome was right for 42 of 43 molecules that react on heating, and 18 of 27 that leave whole, which misses. Another 5 of its slowest cases hadn't ended. No rate was checked for a precursor of Mo, Ru or Hf, on a native oxide, or for any precursor on a layer.", "Of 30 random early layers that were searched again, twice as hard and from another seed, 28 (nine on conductors) were compared in r²SCAN+rVV10, as the other two had since been given another form. The full layer's count changed in 10 (36%), by one molecule in seven and by two in three, so its density is rough. At the same coverage the mean energy of adding moved by 0.05 eV on average (4% of its mean size), either way. The first molecule's moved by over 0.1 eV in five, and by 0.69 eV (32%) at most.", "This is one patch of 1.5 nm² of one glass, whose sites differ from each other and from other patches'. It has strained small rings, and hollows about 5 Å deep. Its methyls are all on top, where a real low-k film also has them inside, and often pores.", "Every molecule takes one form, that of the first on the clean face, and counts only if it lies about as close to the face as that. Later reactions, such as further bonds to the face or cross-links, are left out, as are the barriers to adding each molecule. The cell holds a whole number of molecules, so the density comes in steps of 0.69 per nm². A real layer has disorder and gaps that so small a cell can't show.", "Energies are electronic ones, extrapolated to no smearing, with no zero-point, thermal or entropy terms and no spin–orbit coupling. They hold for this slab and coverage, and the slab's size wasn't varied for this case.", "These are calculated steps on ideal slabs, and no forecast of whether or where a film grows, even where the methods agree. A rule that we built on such steps called 22 of 50 published cases of selective deposition rightly (44%), where always saying “no selectivity” gets 25.", "The SiOCH slab may not be in its lowest form. "], "doubts": ["Some of these results are doubtful; see the notes after them."], "coverages": {"about": "An energy of adding is the equation's, for each molecule that was added since the row before, and is negative where that is favourable. Heights are those of each molecule's top atom above the clean face's four highest heavy atoms. The hidden share and the widest opening (a circle's diameter) are of the molecules' van der Waals spheres, seen from straight above. The spacing is the mean distance to the nearest molecule's foot. Charges are Bader's, for each molecule's largest fragment. All but the energies are r²SCAN+rVV10's.", "in_order": [{"molecules": 0, "per_nm2": 0.0, "protons_on_the_face": {"O–H": 2}, "dipole_e_Å": -0.13, "levels_from_the_vacuum_eV": {"highest_filled": -7.73, "lowest_empty": -1.43}}, {"molecules": 1, "per_nm2": 0.7, "is": "the full layer", "energy_of_adding_eV": {"r²SCAN+rVV10": -0.29, "rev-vdW-DF2": -0.29, "optB88-vdW": -0.44, "HSE06-D3(BJ)": -0.38, "ωB97M-V": -0.35}, "bonds_to_the_face": {"Si–O": {"for_each_molecule": 1.0, "mean_Å": 1.66}}, "heights_Å": [3.5], "spacing_Å": 12.0, "hidden_share": 0.22, "widest_opening_Å": 10.0, "charge_e": 0.87, "protons_on_the_face": {"O–H": 1}, "dipole_e_Å": 0.05, "levels_from_the_vacuum_eV": {"highest_filled": -7.04, "lowest_empty": -1.19}}, {"molecules": 2, "per_nm2": 1.4, "is": "one more than the full layer", "bonds_to_the_face": {"Si–O": {"for_each_molecule": 1.0, "mean_Å": 1.67}}, "heights_Å": [3.3, 3.4], "spacing_Å": 6.1, "hidden_share": 0.43, "widest_opening_Å": 5.8, "charge_e": 0.86, "dipole_e_Å": 0.24, "levels_from_the_vacuum_eV": {"highest_filled": -6.9, "lowest_empty": -0.98}}]}, "full_layer": {"criterion": "By our own criterion the layer is full once further molecules would each gain over 0.5 eV less than the first, on average. That is the least limit that we use.", "molecules": 1, "per_nm2": 0.7, "count_by_each_method_among_the_listed_coverages": {"r²SCAN+rVV10": 1, "rev-vdW-DF2": 1, "optB88-vdW": 1, "HSE06-D3(BJ)": 1, "ωB97M-V": 1}}, "values": [{"quantity": "the energy of adding the first molecule", "eV": {"r²SCAN+rVV10": -0.29, "rev-vdW-DF2": -0.29, "optB88-vdW": -0.44, "HSE06-D3(BJ)": -0.38, "ωB97M-V": -0.35}, "agreement": "The slab's 5 methods with dispersion agree on the sign, and span 0.15 eV, or 52% of r²SCAN+rVV10's value."}], "structure": {"about": "The full layer as r²SCAN+rVV10 relaxed it, in Å, without the hydrogens on carbon. The vacuum lies along +z.", "cell_in_the_plane": [[12.05, 0.0], [-0.18, 12.04]], "molecules": ["Si 11.64 0.31 17.28; C 11.08 1.60 18.50; C 13.48 0.09 17.34; C 10.75 -1.30 17.54"], "atoms_of_the_face_that_they_are_bonded_to": "O 11.27 0.89 15.78"}, "notes_on_the_results": {"doubts": ["By r²SCAN+rVV10 this form wouldn't be taken up in 100 s at 100 Pa and then stay for a second, between 100 and 300 °C, so the layer may not form.", "The layer that we call full hides 22% of the face, not counting the face's own groups, and has an opening 10.0 Å wide. Molecules in another form might fill that."]}, "run_times": ["search for a layer's packing with the learned potential PET-MAD and D3(BJ), 3 runs (122 to 148 atoms): 2 to 401 s each on 32 vCPUs (AMD EPYC, Intel Xeon).", "r²SCAN+rVV10 relaxation, with the learned potential PET-MAD choosing the steps, 2 runs (109 atoms): 27 to 87 s each on 16 vCPUs (AMD EPYC).", "r²SCAN+rVV10 single point, with a search for lower electronic states, 4 runs (109 to 133 atoms): 56 to 81 s each on 16 vCPUs (AMD EPYC).", "anneals by molecular dynamics, and relaxations with a learned potential, and not DFT, 2 runs (121 to 133 atoms): 30 to 82 s each on one shared H100.", "r²SCAN+rVV10 start of a relaxation, with the learned potential PET-MAD choosing the steps, 8 runs (121 to 133 atoms): 34 to 68 s each on 16 vCPUs (AMD EPYC).", "r²SCAN+rVV10 relaxation of a molecule in the DFT code, with the learned potential PET-MAD choosing the steps, 2 runs (2 to 14 atoms): 17 to 30 s each on 8 vCPUs (AMD EPYC).", "r²SCAN+rVV10 single point of a molecule in the DFT code, with a search for lower electronic states, 2 runs (2 to 14 atoms): 22 to 36 s each on 8 vCPUs (AMD EPYC).", "rev-vdW-DF2 single point, with a search for lower electronic states, 4 runs (109 to 133 atoms): 45 to 60 s each on 16 vCPUs (AMD EPYC, Intel Xeon).", "optB88-vdW single point, with a search for lower electronic states, 4 runs (109 to 133 atoms): 42 to 60 s each on 16 vCPUs (AMD EPYC, Intel Xeon).", "HSE06-D3(BJ) single point, with a search for lower electronic states (109 atoms): 15 s on one H100.", "ωB97M-V single point, with a search for lower electronic states, 2 runs (109 atoms): 23 to 34 s each on one H200.", "HSE06-D3(BJ) single point, with a search for lower electronic states, 3 runs (109 to 133 atoms): 12 to 18 s each on one H200.", "ωB97M-V single point, with a search for lower electronic states, 2 runs (121 to 133 atoms): 27 to 28 s each on one H100.", "rev-vdW-DF2 single point of a molecule in the DFT code, with a search for lower electronic states, 2 runs (2 to 14 atoms): 17 to 26 s each on 8 vCPUs (AMD EPYC).", "optB88-vdW single point of a molecule in the DFT code, with a search for lower electronic states, 2 runs (2 to 14 atoms): 15 to 24 s each on 8 vCPUs (AMD EPYC).", "HSE06-D3(BJ) single point of a molecule in the DFT code, with a search for lower electronic states, 2 runs (2 to 14 atoms): 14 to 30 s each on 8 vCPUs (AMD EPYC).", "ωB97M-V single point of a molecule in the DFT code, with a search for lower electronic states, 2 runs (2 to 14 atoms): 27 to 75 s each on 8 vCPUs (AMD EPYC)."]}